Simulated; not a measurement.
{"formula": "SrSnO3", "space_group": "C2/c", "property": "spin–orbit splittings at the band edges", "method": {"name": "r²SCAN with spin–orbit coupling", "program": "dft", "known_error": "In our tests on 11 semiconductors with no atom heavier than tellurium, r²SCAN's split-off energies were typically 5% under the measured ones (in Carrier and Wei, arXiv:cond-mat/0403409), while its gaps are usually too narrow, and its spin splittings have had only one test against measurement (Sakano et al., arXiv:1205.3005)."}, "notes": ["The bands, and so the gap, were made self-consistent with spin–orbit coupling, with no atom moved.", "The crystal has an inversion, which with time reversal keeps every level twofold, so no band's spins are split.", "Coordinates of k are in the reciprocal axes of the conventional cell.", "The remaining notes are on the crystal's structure and ground state.", "The gap in r²SCAN is typically 20 to 30% too narrow, by our tests."], "values": {"r²SCAN_gap_without_the_coupling_eV": 3.02, "r²SCAN_gap_with_the_coupling_eV": 3.02, "valence_top_at": "near k = (0.83, 0, 0.17)", "conduction_bottom_at": "Γ", "valence_spin_splitting_meV": 0, "valence_spin_splitting_coefficient_α_eV_Å": 0, "conduction_spin_splitting_meV": 0, "conduction_spin_splitting_coefficient_α_eV_Å": 0}, "measured": ["Measured on SrSnO3 (perovskite, Pnma): optical gap 4.06 eV.", "Measured on SrSnO3 (Pnma): optical gap 3.88 eV (298 K, direct allowed, undoped sample, UV-visible absorption)."], "structure": {"cell": {"a": 11.175, "b": 9.969, "c": 5.471, "beta": 93.51}, "sites": [["Sr", "8f", 0.2138, 0.1091, 0.2851], ["Sn", "4e", 0, 0.42, 0.25], ["Sn", "4e", 0, 0.7651, 0.25], ["O", "8f", 0.0964, 0.4242, 0.9306], ["O", "8f", 0.0985, 0.2858, 0.4524], ["O", "8f", 0.1347, 0.1179, 0.8647]], "relaxed_in": "r²SCAN", "starting_structure": "a calculated one from the Alexandria database"}, "ground_state": {"method": "r²SCAN", "program": "dft", "energy_above_hull_meV_per_atom": 116, "magnetic_order": "none"}, "notes_on_the_results": {"notes": ["Without the coupling, neither edge is a threefold level that lies clear of the other bands, so no split-off energy is given.", "The remaining notes are on the crystal's structure and ground state.", "The crystal lies 116 meV per atom above another structure of this formula, a measured one (COD 9014162) in space group Pnma."]}, "run_times": {"this_property": ["r²SCAN+SOC single point with band energies (20 atoms, 30 k-points, with a search for the band edges over many further k-points): 18 s on 16 vCPUs (AMD EPYC)."]}}